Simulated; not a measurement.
{"formula": "MgNiCu", "space_group": "Imma", "property": "Bader charges", "method": {"name": "r²SCAN, with Bader's analysis of the density", "program": "our DFT code", "known_error": "In our tests on over 100 crystals, our DFT code's and VASP's mean charges of an element differed by 0.01 e in the median, and by about 0.3 e at most, in perchlorates, where our DFT code's match a calculation with all the electrons."}, "notes": ["A Bader charge is not an oxidation state: in a salt it's usually smaller, and in an alloy it also counts how the atoms share the space.", "Our own script averages the atoms' charges, and gives any maximum of the density on a bond between two like atoms of a non-metal or metalloid to those atoms.", "Electrons between the atoms, as in an electride, count as an atom's unless the density has a maximum there."], "values": {"mean_charges_e": {"Mg": 1.58, "Ni": -0.9, "Cu": -0.67}, "mean_basin_volumes_Å3": {"Mg": 5.9, "Ni": 17.7, "Cu": 16.6}}, "structure": {"cell": {"a": 4.813, "b": 4.893, "c": 6.819}, "sites": [["Mg", "4e", 0, 0.25, 0.6277], ["Ni", "4a", 0, 0, 0], ["Cu", "4c", 0.25, 0.25, 0.25]], "relaxed_in": "r²SCAN", "starting_structure": "a calculated one from the Alexandria database"}, "ground_state": {"method": "r²SCAN", "program": "our DFT code", "energy_above_hull_meV_per_atom": 14, "magnetic_order": "none"}, "run_times": {"this_property": ["Our DFT code, r²SCAN single point with Bader charges (6 atoms, 10×10×10 k-mesh): 30 s on 4 vCPUs (AMD EPYC)."]}}